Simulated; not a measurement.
{"formula": "CeSn3", "space_group": "Pm-3m", "property": "the elastic constants, and the bulk, shear and Young's moduli", "method": {"name": "small strains, starting from the crystal as relaxed in PBE", "program": "our DFT code", "run_in": "PBE", "as_run": ["Our DFT code strained the relaxed crystal, in PBE."], "in_general": "The cell is strained slightly along each independent direction, its atoms are relaxed, and the elastic constants are read from the stresses, in the ground state's own method and magnetic order. The moduli are Hill's means for a dense polycrystal at 0 K. They say how a perfect crystal gives at first, and nothing of when it yields or breaks. Our DFT code, VASP or ABINIT gives the forces and stresses, and our own scripts fit the constants to them. Outside our DFT code they also relax the atoms, and they correct VASP's stress for its cutoff."}, "notes": ["Our DFT code strained the relaxed crystal, in PBE."], "values": {"bulk_modulus_in_GPa": 59, "shear_modulus_in_GPa": 32, "Young's_modulus_in_GPa": 82}, "structure": {"cell": {"a": 4.724}, "sites": [["Ce", "1a", 0, 0, 0], ["Sn", "3c", 0, 0.5, 0.5]], "relaxed_in": "PBE", "starting_structure": "a measured one from the Crystallography Open Database"}, "notes_on_the_results": {"notes": ["Elastic constants in GPa (atoms relaxed under strains of about 2%): C₁₁ = 88.5, C₁₂ = 44.8, C₄₄ = 42.2.", "A polycrystal, by Hill's mean: bulk modulus 59.4 GPa, shear modulus 32.4 GPa, Young's modulus 82.2 GPa, Poisson's ratio 0.27."]}, "run_times": {"this_calculation": ["Our DFT code, PBE relaxation in a fixed cell for the elastic constants, 4 runs (8 atoms, 10×10×10 k-mesh, spin-polarised, 1 step): 10 s to 2.2 min each on 16 vCPUs, summing to 3.6 min."]}}